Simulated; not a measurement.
{"formula": "CaAlSiN3", "space_group": "Cc", "property": "relaxed structure and ground state", "method": {"name": "PBE", "program": "VASP 6.6.1", "in_general": "The crystal is relaxed with density functional theory in VASP, a plane-wave PAW code, using PBE, a GGA functional, with spin. DFT starts from a learned potential's guess (PET-MAD or PET-OMat) where that lies near the starting structure, and from the starting structure too where the guess goes far. A few collinear magnetic orders are tried wherever a moment survives, and the relaxation keeps the starting symmetry unless such an order lowers it. All this is at 0 K, for perfectly ordered crystals, without zero-point energy, spin–orbit coupling, a Hubbard U or long-range dispersion forces. VASP gives the energies, forces and stresses, and our own optimiser moves the atoms and the cell, with the stress corrected for the finite cutoff.", "caveats": ["Al and Si are usually mixed on one site. Here they are ordered, in Cc."]}, "values": {"volume_Å3_per_atom": 11.92, "density_g_per_cm3": 3.18, "formation_energy_eV_per_atom": -1.292, "band_gap_eV": 3.39, "least_direct_gap_eV": 3.42, "magnetic_order": "none"}, "structure": {"cell": {"a": 9.915, "b": 5.69, "c": 5.071, "beta": 90.1}, "sites": [["Ca", "4a", 0, 0.1869, 0], ["Al", "4a", 0.1762, 0.3405, 0.467], ["Si", "4a", 0.3282, 0.1572, 0.972], ["N", "4a", -0.0052, 0.2505, 0.5084], ["N", "4a", 0.2151, 0.3593, 0.1027], ["N", "4a", 0.2932, 0.1164, 0.6291]], "relaxed_in": "PBE", "starting_structure": "a guess, made by putting its elements into the structure of NaSi2N3 from the Materials Project", "before_relaxation": {"space_group": "Cc", "cell": {"a": 9.791, "b": 5.683, "c": 5.047, "beta": 90}, "sites": [["Ca", "4a", 0, 0.1641, 0], ["Al", "4a", 0.1707, 0.3461, 0.4715], ["Si", "4a", 0.3293, 0.1539, 0.9715], ["N", "4a", 0, 0.2733, 0.5141], ["N", "4a", 0.2191, 0.3747, 0.124], ["N", "4a", 0.2809, 0.1253, 0.624]]}}, "notes_on_the_results": {"notes": ["Relaxed CaAlSiN₃: space group Cc, 12 atoms in the primitive cell, 11.92 Å³ per atom, 3.18 g/cm³", "Neighbours: Ca has 5 N at 2.40 to 2.60 Å [1 more N at 3.20 Å]. Al has 4 N (2 at 1.88, 1 at 1.89 and 1 at 1.91 Å) [AlN₄ tetrahedron, angles 105 to 114°]. Si has 4 N (2 at 1.74, 1 at 1.78 and 1 at 1.79 Å) [SiN₄ tetrahedron, angles 106 to 114°]. N1 has 1 Si at 1.74 Å, 1 Al at 1.88 Å (Si–N–Al 144°) and 3 Ca (1 at 2.49, 1 at 2.52 and 1 at 2.60 Å). N2 has 1 Si at 1.74 Å, 2 Al at 1.88 and 1.89 Å and 1 Ca at 2.40 Å. N3 has 2 Si at 1.78 and 1.79 Å, 1 Al at 1.91 Å and 1 Ca at 2.43 Å. The shortest Ca–Al distance is 3.07 Å, Ca–Si 3.07 Å, Si–Si 3.10 Å, Al–Si 3.11 Å, Al–Al 3.12 Å and Ca–Ca 3.31 Å.", "Formation energy: −1.292 eV per atom, from fcc Ca (space group Fm-3m), fcc Al (space group Fm-3m), Si (space group Fd-3m) and N₂ molecules.", "Magnetism: no moments survive from a start with parallel spins.", "Band gap (PBE): 3.39 eV, indirect, from a point near k = (0, 0, 0.17) to Γ. At their nearest, the two edges' k-points lie 0.21 Å⁻¹ apart. The least direct gap is 3.42 eV, at Γ. Here k is in the reciprocal axes of the conventional cell."]}, "run_times": {"this_calculation": ["The learned potential PET-MAD, first guess at the structure, which DFT may not use (12 atoms): 11 s on 4 vCPUs (AMD EPYC).", "VASP, PBE single point, 2 runs (12 atoms): 25 s (36 k-points, spin-polarised, light settings) and 40 s (144 k-points) on 16 vCPUs (AMD EPYC).", "The learned potential PET-OMat, finite-difference Hessian to precondition DFT's relaxation (12 atoms): 15 s on 4 vCPUs (AMD EPYC).", "VASP, PBE relaxation (12 atoms, 36 k-points, 2 steps): 35 s on 16 vCPUs (AMD EPYC).", "VASP, PBE single point with band energies (12 atoms, 72 k-points, bands at 137 k-points): 66 s on 16 vCPUs (AMD EPYC).", "Together these used 46 vCPU-minutes."]}}